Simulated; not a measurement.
{"formula": "C4H12N2O8SeU", "space_group": "C2/m", "property": "spin–orbit splittings at the band edges", "method": {"name": "r²SCAN with spin–orbit coupling", "program": "dft", "known_error": "In our tests on 11 semiconductors with no atom heavier than tellurium, r²SCAN's split-off energies were typically 5% under the measured ones (in Carrier and Wei, arXiv:cond-mat/0403409), while its gaps are usually too narrow, and its spin splittings have had only one test against measurement (Sakano et al., arXiv:1205.3005)."}, "notes": ["The bands, and so the gap, were made self-consistent with spin–orbit coupling, with no atom moved.", "The crystal has an inversion, which with time reversal keeps every level twofold, so no band's spins are split.", "Coordinates of k are in the reciprocal axes of the conventional cell.", "The remaining notes are on the crystal's structure and ground state.", "The gap in r²SCAN+rVV10 is typically 20 to 30% too narrow, by our tests.", "With spin–orbit coupling a gap in r²SCAN+rVV10 is usually too narrow, so it needn't be nearer the real one than the gap without."], "caution": "Some of these results are doubtful; see the notes after them.", "values": {"r²SCAN_gap_without_the_coupling_eV": 2.69, "r²SCAN_gap_with_the_coupling_eV": 2.36, "valence_top_at": "Γ", "conduction_bottom_at": "near k = (0.39, 0.28, 0.33)", "valence_spin_splitting_meV": 0, "valence_spin_splitting_coefficient_α_eV_Å": 0, "conduction_spin_splitting_meV": 0, "conduction_spin_splitting_coefficient_α_eV_Å": 0}, "structure": {"cell": {"a": 21.417, "b": 7.088, "c": 7.839, "beta": 95.9}, "sites": [["N", "4i", 0.0158, 0, 0.1994], ["N", "4i", 0.3839, 0, 0.1835], ["H", "4i", 0.3987, 0, 0.9206], ["H", "4i", 0.392, 0, 0.4549], ["H", "8j", 0.0481, 0.3735, 0.6402], ["H", "8j", 0.0449, 0.3731, 0.9406], ["H", "8j", 0.1264, 0.204, 0.82], ["H", "8j", 0.1837, 0.3293, 0.9568], ["H", "8j", 0.1871, 0.3326, 0.7294], ["U", "4i", 0.1514, 0, 0.3248], ["C", "4i", 0.4265, 0, 0.0448], ["C", "4i", 0.4229, 0, 0.3531], ["C", "8j", 0.1565, 0.3277, 0.8316], ["O", "4i", 0.04, 0, 0.8508], ["O", "4i", 0.1263, 0, 0.5353], ["O", "4i", 0.1771, 0, 0.1149], ["O", "4i", 0.2533, 0, 0.4483], ["O", "8j", 0.0466, 0.1522, 0.2268], ["O", "8j", 0.167, 0.3194, 0.3348], ["Se", "4i", 0.2815, 0, 0.6597]], "relaxed_in": "r²SCAN+rVV10", "starting_structure": "a measured one from the Crystallography Open Database"}, "ground_state": {"method": "r²SCAN+rVV10", "program": "dft", "energy_above_hull_meV_per_atom": 354, "magnetic_order": "none"}, "notes_on_the_results": {"notes": ["Without the coupling, the valence edge at Γ has three levels within 315 meV. With it, the second pair of levels there lies 242 meV lower than the first, and the third 415 meV lower. The closest fit to one threefold level has a split-off energy of 207 meV. That doesn't count as a value, since levels so far apart may be unrelated, and fit by chance.", "Without the coupling, the conduction edge isn't a threefold level that lies clear of the other bands, so it gets no split-off energy.", "The remaining notes are on the crystal's structure and ground state.", "Its volume ends 6% smaller and its cell's c ends 6% shorter than in the measured structure from which it began. The calculation leaves out thermal and zero-point expansion."]}, "run_times": {"this_property": ["r²SCAN single point, 2 runs (56 atoms): 8 s (15 k-points) and 15 s (72 k-points) on 16 vCPUs.", "r²SCAN single point with band energies, 2 runs (56 atoms, 15 k-points): 15 s (bands at 49 k-points) and 25 s (bands at 21 k-points) on 16 vCPUs.", "r²SCAN+SOC single point with band energies (56 atoms, 15 k-points, with a search for the band edges over many further k-points): 26 s on 16 vCPUs (AMD EPYC).", "Together these used 24 vCPU-minutes."]}}